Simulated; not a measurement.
{"formula": "HfN", "space_group": "Fm-3m", "property": "surface energy and work function", "of": {"face": "(1 1 0)", "termination": "HfN, with HfN at 1.60 Å beneath it as cut"}, "method": {"name": "r²SCAN on a slab", "program": "dft", "known_error": "In our r²SCAN tests, work functions were 0.2 eV too low on average and up to 0.7 (37 faces of 16 crystals), and five elements' mean surface energies within 21% of measurement; compounds' are untested."}, "notes": ["The surface stress is rough: in our test on one face of a metal, it went from 0.8 to 1.9 N/m with the mesh and the thickness.", "The cut breaks 41.4 Hf–Hf (3.20 Å) and 27.6 Hf–N (2.26 Å) bonds per nm², for the two new faces together.", "The slab is bare and stoichiometric. A learned potential (PET-OMat) chose its cut and starting positions, from which r²SCAN relaxed it. A reconstruction may have been missed, and no other thickness was tried.", "The values leave out spin–orbit coupling.", "The remaining notes are on the crystal's structure and ground state.", "A real form can lie above another if it is made at high pressure or temperature. DFT can also misrank two forms, as r²SCAN puts rutile above anatase, and hcp Co above bcc."], "caution": "The crystal's structure or ground state is in some doubt; see the notes after the results.", "structure": {"cell": {"a": 4.525}, "sites": [["Hf", "4a", 0, 0, 0], ["N", "4b", 0.5, 0.5, 0.5]], "relaxed_in": "r²SCAN", "starting_structure": "a measured one from the Crystallography Open Database", "slab": {"atoms": 20, "thickness_A": 16.0, "surface_cell": {"a": 3.2, "b": 4.53, "gamma": 90.0}}}, "values": {"surface_energy_J_per_m2": 2.82, "work_function_eV": 3.78, "tensile_surface_stress_averaged_over_directions_N_per_m": 2.9, "outer_atoms_move_out_from_slab_middle_A": {"Hf": -0.03, "N": -0.12}}, "measured": ["Measured on HfN (Fm-3m): work function 3.7 eV."], "ground_state": {"method": "r²SCAN", "program": "dft", "energy_above_hull_meV_per_atom": 39, "magnetic_order": "none"}, "notes_on_the_results": {"notes": ["Another cut of this face gives 2.29 J/m².", "The remaining notes are on the crystal's structure and ground state.", "The crystal lies 39 meV per atom above another structure of this formula, one from OQMD in space group P6_3/mmc."]}, "run_times": {"this_property": ["The learned potential PET-OMat, screening and relaxations of candidate slabs, 3 runs (at most 112 atoms): from 17 s (1 face) to 40 s (7 faces) on 16 vCPUs (AMD EPYC), summing to 90 s.", "r²SCAN relaxation in a fixed cell, 5 runs (cell with vacuum): from 31 s (12 atoms, 144 k-points, 5 steps) to 4.4 min (40 atoms, 48 k-points, 5 steps) on 16 vCPUs, summing to 9.4 min.", "r²SCAN single point, 7 runs: from 11 s (2 atoms, 7,225 k-points) to 42 s (4 atoms, 4,428 k-points) on 4 vCPUs (AMD EPYC), summing to 2.9 min.", "r²SCAN single point, 3 runs (cell with vacuum): from 31 s (24 atoms, 170 k-points) to 64 s (40 atoms, 108 k-points) on 16 vCPUs (AMD EPYC), summing to 2.1 min.", "Together these used 3.7 vCPU-hours.", "These runs were for 5 cuts of its faces together."]}}